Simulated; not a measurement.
{"formula": "CaF2", "space_group": "Fm-3m", "property": "a dopant's or impurity's charge states, levels and formation energy", "of": {"defect": "Al on Ca's site"}, "series": ["Guests on Ca's site in CaF2 (Fm-3m)", "Al on Ca's site in different crystals"], "results": {"r²SCAN": {"method": {"name": "r²SCAN supercell at one k-point, searched from several starting structures in PBEsol, corrected for its size, and set against HSE06's band edges, with the energies of the states that are stable or nearly so from a larger supercell of 117 atoms", "program": "VASP 6.6.1 for the supercells and the alignment of the band edges, and our DFT code for the host's permittivities, gap in HSE06 and competing phases, with our own scripts for the search, the relaxations and the size correction", "known_error": "As it's run here, 16 levels of single donors were 0.12 eV from measured ones on average, or 39% of their mean depth. It gave no value for 4 more, which may be the harder ones. The tests of the method as it's run here weren't blind: the calculation, and our rules for which values count, were refined after results on those cases had been seen, though nothing was fitted to them. With earlier builds and no larger supercell, a blind test missed our pass mark on 20 donors, whose depths were 0.15 eV from measured ones on average (75% of the mean depth). Formation energies were checked only for 8 interstitial 3d metals in Si, and were 0.43 eV (16%) from measured ones on average, and mostly too low.", "formation_energies": "They are VASP's, all lowered by 0.08 eV, which is our DFT code's difference from it on single points at a charge of +1, each with its own elements. That is because VASP's PAW files here are lighter."}, "values": {"host_band_gap_in_HSE06_eV": 9.44, "stable_charges": [1, -1], "transition_levels": [{"charges": "+1/-1", "above_valence_band_eV": 7.96, "below_conduction_band_eV": 1.49}], "formation_energy_with_fermi_level_at_valence_band_top_eV": {"+1": -4.9, "0": 3.2, "-1": 11.02}, "formation_energy_with_fermi_level_in_mid_gap_eV": -0.18, "growth_for_these_energies": {"favours_the_defect": "most", "chemical_potentials_from_elements_at_0_K_eV": {"Al": 0.0, "Ca": -2.39}, "in_equilibrium_with": ["elemental Al", "solid AlF₃ from the Materials Project"]}, "capture_of_a_carrier": {"charge_before": -1, "captures": "hole", "zero_phonon_line_eV": 7.82, "relaxation_energy_eV": 3.0, "mean_phonon_energy_meV": 32, "huang_rhys_factor": 93.2, "classical_barrier_to_nonradiative_capture_eV": 1.93, "emission_peak_if_radiative_eV": 4.82, "emission_width_at_300_K_eV": 0.98}}, "bader_charges": {"method": "Bader's partition of r²SCAN's density in our DFT code, on VASP's structures and spins, in units of e. They are usually much smaller than formal charges.", "by_the_cell's_charge": {"+1": {"guest": 2.64, "atom_that_it_replaces": 1.69, "nearest_neighbours": [{"element": "F", "count": 4, "mean_charge": -0.89, "in_the_perfect_crystal": -0.85}]}, "−1": {"guest": 1.1, "atom_that_it_replaces": 1.69, "nearest_neighbours": [{"element": "F", "count": 8, "mean_charge": -0.87, "in_the_perfect_crystal": -0.85}]}}}, "second_code": {"method": "Our DFT code repeated the stable states in r²SCAN as single points on VASP's structures and spins, with its own PAW files and its own energies of the elements. It then searched each for a lower electronic state, with the spin free and the atoms held. The structures, the band edges, any change in a larger supercell and any hydrogen-like estimate are taken from the first calculation, so those aren't checked.", "levels_above_valence_band": {"(+1/−1)": {"VASP_eV": 7.96, "dft_eV": 7.98, "difference_as_percent_of_the_gap": 0.2}}, "formation_energy_from_the_elements_in_mid_gap": {"VASP_eV": 2.29, "dft_eV": 2.21, "difference_as_percent": -3.7}, "search_by_charge": {"+1": "It found no state more than 0.05 eV lower.", "−1": "It found no state more than 0.05 eV lower."}}, "g0w0": {"method": "Our DFT code ran G₀W₀ from r²SCAN, without spin–orbit coupling, on the host's own cell, with a k-mesh of 4×4×4, and on the defect's closed shells, with the supercell's 60 sites and one k-point. A closed shell's quasiparticle gives the level with the atoms held, and our own code corrects that for the cell's size, taking its charge as a point. VASP's energy of the relaxation that follows is added where an electron leaves, and subtracted where one arrives. A level that takes several electrons at once is the mean of its steps. These levels weren't converged in the cell's size or checked against measurements, and a d or f level can depend strongly on the functional from which G₀W₀ starts.", "host's_gap_eV": 11.57, "levels": {"(+1/−1)": {"r²SCAN's_level_as_percent_of_HSE06's_gap": 84, "G₀W₀'s_level_above_its_valence_band_eV": 9.45, "as_percent_of_its_gap": 82, "steps": [{"from_charge": 1, "to_charge": 0, "G₀W₀'s_level_with_the_atoms_held_eV": 11.44, "r²SCAN's_relaxation_energy_eV": 1.49, "change_in_a_larger_supercell_eV": -0.02}, {"from_charge": -1, "to_charge": 0, "G₀W₀'s_level_with_the_atoms_held_eV": 5.99, "r²SCAN's_relaxation_energy_eV": 3.0, "change_in_a_larger_supercell_eV": -0.02}]}}}}, "HSE06": {"method": {"name": "HSE06 supercell at one k-point, with the atoms relaxed from where r²SCAN left them after a search in PBEsol, and corrected for its size, with r²SCAN's changes of energy in a larger supercell of 117 atoms", "program": "Our DFT code, after the semilocal runs in VASP 6.6.1, with our own scripts for the search, the relaxations and the size correction", "known_error": "As it's run here, 19 levels of single donors were 0.10 eV from measured ones on average, or 32% of their mean depth. It gave no value for 1 more, which may be the harder ones. The tests of the method as it's run here weren't blind: the calculation, and our rules for which values count, were refined after results on those cases had been seen, though nothing was fitted to them. With an earlier build of VASP, no larger supercell and the atoms held, a blind test missed our pass mark on 20 donors, whose depths were 0.13 eV from measured ones on average (59% of the mean depth)."}, "values": {"host_band_gap_eV": 9.44, "stable_charges": [1, -1], "transition_levels": [{"charges": "+1/-1", "above_valence_band_eV": 7.95, "below_conduction_band_eV": 1.49}]}}, "DD-RSH-CAM": {"method": {"name": "DD-RSH-CAM supercell at one k-point, with the atoms relaxed from where r²SCAN left them after a search in PBEsol, and corrected for its size, with r²SCAN's changes of energy in a larger supercell of 117 atoms", "program": "Our DFT code, after the semilocal runs in VASP 6.6.1, with our own scripts for the search, the relaxations and the size correction", "known_error": "As it's run here, 20 levels of single donors were 0.15 eV from measured ones on average, or 50% of their mean depth, and mostly too deep. The tests of the method as it's run here weren't blind: the calculation, and our rules for which values count, were refined after results on those cases had been seen, though nothing was fitted to them. With an earlier build of VASP, no larger supercell and the atoms held, a blind test missed our pass mark on 17 donors, whose depths were 0.19 eV from measured ones on average (79% of the mean depth)."}, "values": {"host_band_gap_eV": 13.34, "stable_charges": [1, -1], "transition_levels": [{"charges": "+1/-1", "above_valence_band_eV": 10.99, "below_conduction_band_eV": 2.35}]}}}, "agreement": "The functionals r²SCAN, HSE06 and DD-RSH-CAM agree that this defect can turn positive (a donor level) or negative (an acceptor level), and that it is stable at a charge of +1 and −1. A level counts here however deep it is, and needn't dope the crystal. The one level that can be compared is (+1/−1): r²SCAN, HSE06 and DD-RSH-CAM put it 84%, 84% and 82% of the way up their gaps, and differ by 2% of the gap. These results aren't independent: the hybrids start from r²SCAN's structures and spins, or from each other's, and try no other charge, and r²SCAN takes HSE06's band edges.", "formation_energy_from_the_elements_in_mid_gap": {"about": "The guest comes from its element at 0 K, and any atom that it replaces returns to its own, so no compound limits their chemical potentials. The Fermi level is in the middle of HSE06's gap, and each method has its own lowest charge there. The elements have r²SCAN's structures and magnetic orders in each method, but for weak moments and moves worth under 0.05 eV, and any change that r²SCAN found in a larger supercell is added in each. Unless it's noted otherwise, the r²SCAN and rev-vdW-DF2 values are VASP's, shifted by our DFT code's difference from it on single points in r²SCAN. The HSE06 value comes from the same code and supercells as its levels, with no dispersion forces. The rev-vdW-DF2 value comes from single points in VASP on r²SCAN's structures and spins, at each charge within 0.5 eV of the lowest in r²SCAN. HSE06's and rev-vdW-DF2's formation energies haven't been checked against measurements.", "r²SCAN": {"program": "VASP, shifted towards our DFT code", "charge": 1, "energy_eV": 2.21}, "HSE06": {"program": "our DFT code", "charge": 1, "energy_eV": 1.9, "by_charge_with_fermi_level_at_valence_band_top_eV": {"+1": -2.82, "−1": 13.08}}, "rev-vdW-DF2": {"program": "VASP, shifted towards our DFT code", "charge": 1, "energy_eV": 2.24}, "agreement": {"on_the_sign": "they agree", "spread_eV": 0.34, "spread_as_percent_of_the_mean_size": 16}}, "explaining_quantities": {"about": "These are for the first supercell, and the charges that came out stable, except those whose energy is only an estimate. Each functional relaxes from the last one's structure, and stops once it's predicted to gain under 8 meV more (16 in r²SCAN, after its first step), so distances may be a few hundredths of an Å off its own minimum, or still the last one's. One k-point can split bonds that should be equal, by as much as 6% for a soft centre in a narrow gap, and so a splitting of that size doesn't show a real distortion. A guest's move off its site may be false too. Orbitals are Kohn–Sham ones at the supercell's one k-point, which misses the band edges, and count from that functional's own valence-band top with no correction for the cell's charge, so they aren't transition levels. The nearest atoms needn't all be bonded.", "host_band_edges_on_r²SCAN's_structure_with_the_mean_potentials_aligned": {"r²SCAN": {"valence_band_top_eV": 0.0, "conduction_band_bottom_eV": 8.04}, "HSE06": {"valence_band_top_eV": -1.04, "conduction_band_bottom_eV": 8.41}}, "host_static_permittivity_in_r²SCAN_principal_values": [7.2, 7.2, 7.2], "r²SCAN": {"moments_and_shares": "within VASP's atomic spheres", "nearest_atoms_of_the_replaced_atom_Å": {"F": [2.35, 2.35, 2.35, 2.35, 2.35, 2.35, 2.35, 2.35]}, "by_charge": {"+1": {"nearest_atoms_Å": {"F": [1.75, 1.75, 1.75, 1.75, 2.38, 2.55, 2.65, 2.67]}, "guest_off_its_site_Å": 0.07, "largest_move_of_a_host_atom_Å": 0.67, "the_cell's_moment_μB": 0, "highest_filled_orbital": {"eV": -0.06, "percent_on_the_guest": 0}, "lowest_empty_orbital": {"eV": 8.29, "percent_on_the_guest": 11}}, "-1": {"no_atom_moved_in_this_functional": true, "nearest_atoms_Å": {"F": [2.37, 2.48, 2.49, 2.5, 2.6, 2.6, 2.61, 2.71]}, "guest_off_its_site_Å": 0.09, "largest_move_of_a_host_atom_Å": 0.26, "the_cell's_moment_μB": 0, "highest_filled_orbital": {"eV": 4.67, "percent_on_the_guest": 54}, "lowest_empty_orbital": {"eV": 8.55, "percent_on_the_guest": 18}}}}, "HSE06": {"moments_and_shares": "Hirshfeld's and Voronoi's, in our DFT code", "nearest_atoms_of_the_replaced_atom_Å": {"F": [2.35, 2.35, 2.35, 2.35, 2.35, 2.35, 2.35, 2.35]}, "by_charge": {"+1": {"nearest_atoms_Å": {"F": [1.74, 1.74, 1.74, 1.75, 2.4, 2.59, 2.68, 2.68]}, "guest_off_its_site_Å": 0.07, "largest_move_of_a_host_atom_Å": 0.68, "the_cell's_moment_μB": 0, "highest_filled_orbital": {"eV": -0.06, "percent_on_the_guest": 0}, "lowest_empty_orbital": {"eV": 9.78, "percent_on_the_guest": 4}}, "-1": {"no_atom_moved_in_this_functional": true, "nearest_atoms_Å": {"F": [2.37, 2.48, 2.49, 2.5, 2.6, 2.6, 2.61, 2.71]}, "guest_off_its_site_Å": 0.09, "largest_move_of_a_host_atom_Å": 0.26, "the_cell's_moment_μB": 0, "highest_filled_orbital": {"eV": 5.26, "percent_on_the_guest": 57}, "lowest_empty_orbital": {"eV": 9.99, "percent_on_the_guest": 14}}}}, "DD-RSH-CAM": {"moments_and_shares": "Hirshfeld's and Voronoi's, in our DFT code", "nearest_atoms_of_the_replaced_atom_Å": {"F": [2.35, 2.35, 2.35, 2.35, 2.35, 2.35, 2.35, 2.35]}, "by_charge": {"+1": {"nearest_atoms_Å": {"F": [1.71, 1.71, 1.71, 1.71, 2.44, 2.65, 2.72, 2.72]}, "guest_off_its_site_Å": 0.07, "largest_move_of_a_host_atom_Å": 0.72, "the_cell's_moment_μB": 0, "highest_filled_orbital": {"eV": -0.07, "percent_on_the_guest": 0}, "lowest_empty_orbital": {"eV": 13.72, "percent_on_the_guest": 3}}, "-1": {"nearest_atoms_Å": {"F": [2.38, 2.51, 2.53, 2.53, 2.64, 2.65, 2.66, 2.76]}, "guest_off_its_site_Å": 0.1, "largest_move_of_a_host_atom_Å": 0.31, "the_cell's_moment_μB": 0, "highest_filled_orbital": {"eV": 6.3, "percent_on_the_guest": 61}, "lowest_empty_orbital": {"eV": 13.71, "percent_on_the_guest": 21}}}}}, "structure": {"host": {"relaxed_in": "r²SCAN", "relaxed_by": "our DFT code", "cell": {"a": 5.438}, "sites": [["Ca", "4a", 0, 0, 0], ["F", "8c", 0.25, 0.25, 0.25]], "starting_structure": "a measured one from the Crystallography Open Database"}, "defect_in_r²SCAN": {"supercell_vectors_Å": [[-2.719, 5.438, 8.157], [8.157, 5.438, 2.719], [-8.157, 5.438, -2.719]], "the_16_nearest_atoms_from_the_guest_by_charge_Å": {"+1": [["F", 1.02, 1.06, 0.94], ["F", -1.07, -0.98, 0.97], ["F", 0.96, -0.95, -1.12], ["F", -1.03, 0.97, -1.04], ["F", 1.39, -1.41, 1.32], ["F", -1.46, 1.52, 1.44], ["F", 1.45, 1.57, -1.58], ["F", -1.56, -1.53, -1.53], ["Ca", 0.03, -2.7, 2.64], ["Ca", 2.69, -0.03, 2.67], ["Ca", -2.76, 0.08, 2.66], ["Ca", 2.68, 2.77, -0.12], ["Ca", 2.69, 0.09, -2.78], ["Ca", -2.73, 2.75, 0.02], ["Ca", -0.1, -2.71, -2.77], ["Ca", 2.75, -2.74, 0.01]], "-1": [["F", -1.37, -1.36, -1.37], ["F", 1.5, -1.39, -1.4], ["F", -1.41, -1.4, 1.51], ["F", -1.41, 1.5, -1.41], ["F", 1.53, -1.42, 1.54], ["F", 1.54, 1.53, -1.43], ["F", -1.45, 1.53, 1.54], ["F", 1.56, 1.55, 1.57], ["Ca", 0.07, -2.67, -2.67], ["Ca", -2.67, 0.06, -2.66], ["Ca", -2.68, -2.67, 0.05], ["Ca", 2.77, -2.66, 0.07], ["Ca", 2.77, 0.06, -2.66], ["Ca", 0.06, 2.77, -2.66], ["Ca", 0.04, -2.66, 2.78], ["Ca", -2.67, 2.77, 0.05]]}}}, "notes": {"on all the methods": ["Charges from +1 to −1 were calculated, in a supercell of 60 atoms whose images lie 10.2 Å apart. There, at one mean-value k-point, away from Γ, VASP relaxed 44 defect structures with PBEsol, and then, with r²SCAN, the best at each charge that the defect held. A relaxation stops, often at its first step in the second functional, once it is predicted to gain under 4 meV more in the first or 8 meV in the second (16 after its first step), and that gain is counted. One that runs out of steps may have up to 50 meV left. The size correction (after Kumagai and Oba) uses a static permittivity of 7.2. Of the structures in PBEsol, 28 began from random distortions, at charges of +1, 0 and −1. Where PBEsol left other forms near the best there, the lowest few were relaxed in r²SCAN too. Last, four in PBEsol began from the best structure of a nearby charge. That stage, with its finds carried to nearby charges, lowered the first supercell's own state by 0.17 eV at 0. Since the first supercell's size can decide between close structures, five more of them, at charges of +1 and −1, were relaxed in r²SCAN in a larger one too. No clearly lower state came of that.", "Only the nearest neighbours are listed, so longer bonds may be left out.", "Every value leaves out spin–orbit coupling, which in r²SCAN hardly changes the host's gap.", "The host was relaxed with its symmetry kept. On a coarser k-mesh that both codes took, VASP's gap with the supercell's PAW files differs from our DFT code's in HSE06 by −0.006 eV (−0.1%), and in DD-RSH-CAM by −0.030 eV (−0.2%).", "DD-RSH-CAM's share of exact exchange comes from the electronic permittivity in r²SCAN, and wasn't made self-consistent. Fitted to the screening in the random-phase approximation on r²SCAN's bands, its inverse range is 1.51 Å⁻¹.", "The search can still miss a lower structure. In 91 settled defects of a random sample, twelve further random starting structures at each charge that they held lowered the least energy at some Fermi level by over 0.1 eV in 11, in r²SCAN's first supercell. The median of those falls was 0.4 eV (17% of the gap), and the largest 1.9 eV. Counting unstable charges too, 27 of 424 states fell by over 0.1 eV. This record's values include no such further random structures.", "At a charge of 0, the stage with random starts replaced the search's earlier state, for a gain of under 0.5 eV. That earlier state didn't go on to any larger supercell or hybrid, where it could be the lower. ", "To scale any error here, 0.1 eV is 1.1% of this crystal's gap in HSE06. The tests and other runs of ours that the methods' notes cite mostly used earlier builds of the programs."], "on r²SCAN": ["Aligned by the mean electrostatic potential, HSE06's valence-band top lies 1.04 eV below r²SCAN's, and its conduction-band bottom 0.37 eV above r²SCAN's, whose gap is 8.04 eV with the supercell's settings. Unless it is said below, a deep level stays put while those edges move, so its depth changes by that edge's shift.", "With r²SCAN, VASP also relaxed the states that are stable or nearly so in a larger supercell, of 117 atoms whose images lie 12.8 Å apart, and corrected them likewise. That changed their energies by +0.06 eV at +1, +0.04 eV at 0 and +0.03 eV at −1. The results include those changes, while the structures and the relaxation that follows a capture are the first cell's. Any other charge takes the change of the nearest one that was repeated. Counting from the valence-band top, the first cell alone gave (+1/−1) at 7.98 eV.", "The level (+1/−1) takes more than one electron at once (negative U), and there the charge 0 lies 0.14 eV higher.", "At a charge of +1, it has 6 F at 1.75 to 2.55 Å, where Ca had 8 F at 2.35 Å (of which 2 F are now 2.66 Å away). At a charge of −1, it has 8 F at 2.37 to 2.71 Å, where Ca had 8 F at 2.35 Å.", "At a charge of −1 the defect can capture a hole from the valence-band top, which frees 7.82 eV. The atoms then move, by 4.5 amu^½ Å in mass-weighted distance, and give 3.00 eV to phonons, so the emission peaks at 4.82 eV. Of that relaxation, 0.67 eV is the correction for the cell's size, mostly for the ions' polarisation beyond it. The motion and its forces are only those within the cell. By the forces that set off that motion, the phonons' mean energy is 32 meV, and so the Huang–Rhys factor is 93. That makes the band 0.73 eV wide at half its height in the cold, and 0.98 eV at 300 K. The two states' parabolas cross 1.9 eV up, which is the classical barrier to capture without light. Any error in HSE06's gap passes into these energies. This capture is at the level (0/−1), 7.82 eV above the valence-band top and 1.63 eV below the conduction-band bottom. That isn't among the levels above, since the state at a charge of 0 misses being stable by 0.14 eV where it comes nearest. In that state, with one unpaired electron and 63% of the atoms' spin on one Al, it has 4 F at 1.89 Å, where Ca had 8 F at 2.35 Å (of which 4 F are now 2.92 to 2.94 Å away), and lies 0.5 Å off the site. Stiff modes rule the phonons' mean energy, so the Huang–Rhys factor is a lower bound. The hole is taken from its band's edge, though by this method it first traps itself in this crystal, by 1.76 eV, which would lower the zero-phonon line by as much. In our tests of an earlier version of this method in GaN, emission peaks were 0.15 to 0.9 eV too low, or 4 to 26% of its gap.", "F₂ is taken as no richer than at 1000 K and 1 bar, and all else is at 0 K. With the Fermi level less than 4.90 eV above the valence-band top its energy is below zero, so it would form until it had pushed the Fermi level back.", "HSE06 often makes so wide a gap too narrow, by a few tenths of an eV or, in the widest, by over 2 eV, so levels may lie further from one edge or both than is given, and one just inside the true gap may be missed. The edges' error also passes into the formation energies of charged states, and of those with a shallow or localised carrier.", "The chemical potentials rest on energies at 0 K in r²SCAN, by our DFT code, of the elements, the host and any competing phases, each relaxed within its symmetry and searched for lower magnetic states in small cells. Those phases were picked from lists of known and predicted crystals by earlier calculations and learned potentials' estimates, so one may have been missed. Unmeasured cells that seem to be only the host with a little of the guest weren't counted."], "on HSE06": ["Our DFT code then relaxed the perfect cell and three of the defect's structures in HSE06, on the same lattice. The perfect cell's atoms hardly moved. The valence-band top is the perfect cell's highest level, moved by HSE06's step from its k-point to the true top, and the gap of 9.4 eV is HSE06's by our DFT code.", "At each structure's end our DFT code searched for a lower electronic state, with the net spin free. The atoms were held in that search, so it can miss a state that is lower only once they have moved. For the states that count it found none more than 0.03 eV lower.", "With r²SCAN, VASP also relaxed the states that are stable or nearly so in a larger supercell, of 117 atoms whose images lie 12.8 Å apart, and corrected them likewise. That changed their energies by +0.06 eV at +1, +0.04 eV at 0 and +0.03 eV at −1. HSE06 wasn't run in that cell, and its energies at those charges are given the same changes. Any other charge takes the change of the nearest one that was repeated.", "As the Fermi level rises through the gap, the defect's charge goes from +1 to −1. (+1/−1) lies 7.95 eV above the valence-band top and 1.49 eV below the conduction-band bottom. It takes more than one electron at once (negative U), and there the charge 0 lies 0.37 eV higher.", "Counting from the valence-band top, the study from r²SCAN's energies, in the same gap, has (+1/−1) at 7.96 eV.", "At a charge of +1, it has 5 F at 1.74 to 2.40 Å, where Ca had 8 F at 2.35 Å (of which 3 F are now 2.59 to 2.68 Å away). At a charge of −1, it has 8 F at 2.37 to 2.71 Å, where Ca had 8 F at 2.35 Å.", "The defect's own relaxation in HSE06 gained 0.03 eV at +1, 0.02 eV at 0 and 0.00 eV at −1.", "The following capture's numbers are only for information, and aren't settled, since one of its two states isn't counted as stable. At a charge of −1 the defect can capture a hole from the valence-band top, which frees 7.58 eV. The atoms then move, by 4.6 amu^½ Å in mass-weighted distance, and give 3.04 eV to phonons, so the emission peaks at 4.55 eV. Of that relaxation, 0.68 eV is the correction for the cell's size, mostly for the ions' polarisation beyond it. The motion and its forces are only those within the cell. By the forces that set off that motion, the phonons' mean energy is 32 meV, and so the Huang–Rhys factor is 94. That makes the band 0.74 eV wide at half its height in the cold, and 0.99 eV at 300 K. The two states' parabolas cross 1.7 eV up, which is the classical barrier to capture without light. Any error in HSE06's gap passes into these energies. This capture is at the level (0/−1), 7.58 eV above the valence-band top and 1.86 eV below the conduction-band bottom. That isn't among the levels above, since the state at a charge of 0 misses being stable by 0.37 eV where it comes nearest. In that state, with one unpaired electron and 58% of the atoms' spin on one Al, it has 4 F at 1.88 Å, where Ca had 8 F at 2.35 Å (of which 4 F are now 2.96 Å away), and lies 0.6 Å off the site.", "HSE06 often makes so wide a gap too narrow, by a few tenths of an eV or, in the widest, by over 2 eV, so levels may lie further from one edge or both than is given, and one just inside the true gap may be missed."], "on DD-RSH-CAM": ["Our DFT code then relaxed the perfect cell and three of the defect's structures in DD-RSH-CAM, on the same lattice. The perfect cell's atoms hardly moved. The valence-band top is the perfect cell's highest level, moved by DD-RSH-CAM's step from its k-point to the true top, and the gap of 13.3 eV is DD-RSH-CAM's by our DFT code. DD-RSH-CAM's share of exact exchange falls from 100% at short range to 46% at long range, which is the inverse of the crystal's electronic permittivity, and is half way between at 0.3 Å.", "At each structure's end our DFT code searched for a lower electronic state, with the net spin free. The atoms were held in that search, so it can miss a state that is lower only once they have moved. For the states that count it found none more than 0.03 eV lower.", "With r²SCAN, VASP also relaxed the states that are stable or nearly so in a larger supercell, of 117 atoms whose images lie 12.8 Å apart, and corrected them likewise. That changed their energies by +0.06 eV at +1, +0.04 eV at 0 and +0.03 eV at −1. DD-RSH-CAM wasn't run in that cell, and its energies at those charges are given the same changes. Any other charge takes the change of the nearest one that was repeated.", "As the Fermi level rises through the gap, the defect's charge goes from +1 to −1. (+1/−1) lies 10.99 eV above the valence-band top and 2.35 eV below the conduction-band bottom. It takes more than one electron at once (negative U), and there the charge 0 lies 0.27 eV higher.", "Counting from the valence-band top, the study from r²SCAN's energies, in HSE06's gap of 9.4 eV, has (+1/−1) at 7.96 eV. That puts (+1/−1) 1.48 eV below HSE06's conduction-band bottom.", "At a charge of +1, it has 5 F at 1.71 to 2.44 Å, where Ca had 8 F at 2.35 Å (of which 3 F are now 2.65 to 2.72 Å away), and 4 F atoms have moved 0.6 to 0.7 Å towards the defect's site. At a charge of −1, it has 8 F at 2.38 to 2.76 Å, where Ca had 8 F at 2.35 Å.", "The defect's own relaxation in DD-RSH-CAM gained 0.11 eV at +1, 0.14 eV at 0 and 0.02 eV at −1.", "The following capture's numbers are only for information, and aren't settled, since one of its two states isn't counted as stable. At a charge of −1 the defect can capture a hole from the valence-band top, which frees 10.73 eV. Its luminescence isn't settled, since in one parabola the forces would account for under half of the relaxation within the cell (as where a bond forms or breaks, or more rarely where one k-point sets the two states' unlike orientations apart in energy), so these numbers are only for information. The atoms then move, by 5.3 amu^½ Å in mass-weighted distance, and give 4.06 eV to phonons, so the emission peaks at 6.67 eV. Of that relaxation, 0.70 eV is the correction for the cell's size, mostly for the ions' polarisation beyond it. The motion and its forces are only those within the cell. By the forces that set off that motion, the phonons' mean energy is 31 meV, and so the Huang–Rhys factor is 132. That makes the band 0.83 eV wide at half its height in the cold, and 1.14 eV at 300 K. The two states' parabolas cross 2.7 eV up, which is the classical barrier to capture without light. Any error in DD-RSH-CAM's gap passes into these energies. This capture is at the level (0/−1), 10.73 eV above the valence-band top and 2.62 eV below the conduction-band bottom. That isn't among the levels above, since the state at a charge of 0 misses being stable by 0.27 eV where it comes nearest. In that state, with one unpaired electron and 60% of the atoms' spin on one Al, it has 4 F at 1.83 Å, where Ca had 8 F at 2.35 Å (of which 4 F are now 3.11 Å away), and lies 0.6 Å off the site.", "In our tests on seven alkali halides, DD-RSH-CAM's gap was within 0.45 eV of the measured one in five, and 0.8 and 1.3 eV too wide in the two fluorides. So this gap may be too wide, and levels may lie nearer one edge or both than is given."]}, "run_times": ["HSE06 single point, with a search for lower states, in our DFT code, 2 runs (60 atoms): 194 to 513 s each on 8 vCPUs (AMD EPYC, Intel Xeon).", "HSE06 relaxation, with a search for lower states, in our DFT code, 5 runs (60 atoms): 82 to 467 s each on 8 vCPUs (AMD EPYC, Intel Xeon).", "HSE06 band edges of the host in our DFT code (3 atoms): 7 s on 16 vCPUs (AMD EPYC).", "DD-RSH-CAM single point, with a search for lower states, in our DFT code, 2 runs (60 atoms): 270 to 1,148 s each on 8 vCPUs (AMD EPYC, Intel Xeon).", "DD-RSH-CAM relaxation, with a search for lower states, in our DFT code, 5 runs (60 atoms): 139 to 882 s each on 8 vCPUs (AMD EPYC, Intel Xeon).", "DD-RSH-CAM band edges of the host in our DFT code (3 atoms): 8 s on 16 vCPUs (AMD EPYC).", "HSE06 single point of a reference in our DFT code, 2 runs (1 atoms): 11 to 13 s each on 8 vCPUs (AMD EPYC).", "r²SCAN single point, with a search for lower states, in our DFT code, 3 runs (60 atoms): 30 to 45 s each on 8 vCPUs (AMD EPYC, Intel Xeon).", "r²SCAN single point of a reference in our DFT code, 2 runs (1 atoms): 3 s each on 8 vCPUs (AMD EPYC).", "G₀W₀ of the host in our DFT code (3 atoms): 6 s on 16 vCPUs (AMD EPYC).", "G₀W₀ of a doped supercell in our DFT code, 2 runs (60 atoms): 112 to 407 s each on 16 vCPUs (Intel Xeon)."]}